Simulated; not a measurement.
{"formula": "MnInWO6", "space_group": "P4_2nm", "property": "infrared spectrum", "method": {"name": "r²SCAN+U (U = 1.7 eV on Mn and 3 eV on W), from the harmonic vibrations at Γ and the Born charges, with those charges from Berry phases, and with the electronic permittivity in HSE06", "program": "dft", "known_error": "In our tests of r²SCAN on 200 measured infrared and Raman lines of 41 crystals, half of the frequencies were within 1.6% and nine in ten within 7%, soft ones worst, but no intensity was compared with a measurement; none of those tests was on a magnet."}, "notes": ["In our tests HSE06's electronic permittivity was 5% below the measured one in MnO, and 7 to 25% below PBEsol+U's in four oxides.", "By symmetry, the optical modes are 3B1 + 9B2, seen in Raman spectra alone; 8A1 + 14E, seen in both Raman and infrared spectra; and 3A2, seen in neither.", "Only a few kinds of bond are examined in naming a mode's motion, so it may also stretch others.", "The lines are at their harmonic, transverse frequencies, and a negative one is imaginary. Stability away from Γ wasn't calculated. Intensities are areas, averaged over directions and for a mole of the formula as it's written. A relative one has the largest as 100, and is null where symmetry forbids the line. Brackets give the direction of the field that is absorbed. Only the main shares of the kinetic energy are given.", "The values leave out spin–orbit coupling.", "The remaining notes are on the crystal's structure and ground state.", "In our tests on oxides, the gap in r²SCAN with a U missed measured ones by 0.5 eV on average, and was about as often too wide as too narrow.", "r²SCAN+U can choose the wrong magnetic order, or give one to a crystal that really has none."], "caution": "Some of these results are doubtful; see the notes after them.", "structure": {"cell": {"a": 4.771, "c": 9.17}, "sites": [["Mn", "2a", 0, 0, 0], ["In", "2a", 0, 0, 0.3316], ["W", "2a", 0, 0, 0.6652], ["O", "4c", 0.1807, 0.1807, 0.8342], ["O", "4c", 0.1936, 0.1936, 0.5222], ["O", "4c", 0.209, 0.209, 0.1587]], "relaxed_in": "r²SCAN+U (U = 1.7 eV on Mn and 3 eV on W)", "starting_structure": "a calculated one from the Alexandria database"}, "values": {"infrared_active_lines": 22, "strongest_line_cm-1": null, "as_calculated_for_the_unstable_structure": {"strongest_line_cm-1": 376, "its_intensity_km_per_mol": 3303, "total_intensity_km_per_mol": 12127, "highest_polar_longitudinal_frequency_cm-1": 849, "lines": [{"frequency_cm-1": -225, "symmetry": "E (⊥ c)", "relative_intensity": 95, "raman_active": true, "kinetic_energy": "O 87%", "motion": "stretches Mn–O and W–O"}, {"frequency_cm-1": 64, "symmetry": "E (⊥ c)", "relative_intensity": 1, "raman_active": true, "kinetic_energy": "W 58%, In 34%"}, {"frequency_cm-1": 119, "symmetry": "B1", "relative_intensity": null, "raman_active": true, "kinetic_energy": "O 100%"}, {"frequency_cm-1": 128, "symmetry": "B2", "relative_intensity": null, "raman_active": true, "kinetic_energy": "In 41%, W 40%"}, {"frequency_cm-1": 131, "symmetry": "E (⊥ c)", "relative_intensity": 2, "raman_active": true, "kinetic_energy": "In 46%, Mn 24%, W 15%"}, {"frequency_cm-1": 171, "symmetry": "A2", "relative_intensity": null, "raman_active": false, "kinetic_energy": "O 100%"}, {"frequency_cm-1": 172, "symmetry": "E (⊥ c)", "relative_intensity": 0, "raman_active": true, "kinetic_energy": "In 66%, W 27%"}, {"frequency_cm-1": 213, "symmetry": "B2", "relative_intensity": null, "raman_active": true, "kinetic_energy": "W 45%, In 38%, O 15%"}, {"frequency_cm-1": 228, "symmetry": "A2", "relative_intensity": null, "raman_active": false, "kinetic_energy": "O 100%"}, {"frequency_cm-1": 242, "symmetry": "E (⊥ c)", "relative_intensity": 0, "raman_active": true, "kinetic_energy": "Mn 55%, O 24%, W 20%"}, {"frequency_cm-1": 244, "symmetry": "A1 (∥ c)", "relative_intensity": 1, "raman_active": true, "kinetic_energy": "In 68%, W 27%"}, {"frequency_cm-1": 252, "symmetry": "E (⊥ c)", "relative_intensity": 27, "raman_active": true, "kinetic_energy": "O 56%, Mn 19%"}, {"frequency_cm-1": 280, "symmetry": "E (⊥ c)", "relative_intensity": 8, "raman_active": true, "kinetic_energy": "O 57%, Mn 40%"}, {"frequency_cm-1": 289, "symmetry": "B1", "relative_intensity": null, "raman_active": true, "kinetic_energy": "O 100%"}, {"frequency_cm-1": 298, "symmetry": "E (⊥ c)", "relative_intensity": 2, "raman_active": true, "kinetic_energy": "O 73%"}, {"frequency_cm-1": 305, "symmetry": "B2", "relative_intensity": null, "raman_active": true, "kinetic_energy": "Mn 70%, O 16%"}, {"frequency_cm-1": 318, "symmetry": "A1 (∥ c)", "relative_intensity": 6, "raman_active": true, "kinetic_energy": "Mn 61%, W 25%"}, {"frequency_cm-1": 331, "symmetry": "E (⊥ c)", "relative_intensity": 2, "raman_active": true, "kinetic_energy": "O 88%"}, {"frequency_cm-1": 375, "symmetry": "E (⊥ c)", "relative_intensity": 1, "raman_active": true, "kinetic_energy": "O 90%"}, {"frequency_cm-1": 376, "symmetry": "A1 (∥ c)", "relative_intensity": 100, "raman_active": true, "kinetic_energy": "O 71%, Mn 23%", "motion": "stretches Mn–O"}, {"frequency_cm-1": 398, "symmetry": "B1", "relative_intensity": null, "raman_active": true, "kinetic_energy": "O 100%"}, {"frequency_cm-1": 413, "symmetry": "A2", "relative_intensity": null, "raman_active": false, "kinetic_energy": "O 100%"}, {"frequency_cm-1": 450, "symmetry": "E (⊥ c)", "relative_intensity": 5, "raman_active": true, "kinetic_energy": "O 96%", "motion": "stretches Mn–O"}, {"frequency_cm-1": 450, "symmetry": "B2", "relative_intensity": null, "raman_active": true, "kinetic_energy": "O 93%"}, {"frequency_cm-1": 480, "symmetry": "A1 (∥ c)", "relative_intensity": 0, "raman_active": true, "kinetic_energy": "O 99%"}, {"frequency_cm-1": 495, "symmetry": "B2", "relative_intensity": null, "raman_active": true, "kinetic_energy": "O 92%", "motion": "stretches Mn–O"}, {"frequency_cm-1": 524, "symmetry": "E (⊥ c)", "relative_intensity": 0, "raman_active": true, "kinetic_energy": "O 96%", "motion": "stretches W–O"}, {"frequency_cm-1": 537, "symmetry": "A1 (∥ c)", "relative_intensity": 7, "raman_active": true, "kinetic_energy": "O 97%", "motion": "stretches Mn–O"}, {"frequency_cm-1": 553, "symmetry": "E (⊥ c)", "relative_intensity": 76, "raman_active": true, "kinetic_energy": "O 91%"}, {"frequency_cm-1": 596, "symmetry": "B2", "relative_intensity": null, "raman_active": true, "kinetic_energy": "O 98%", "motion": "stretches W–O"}, {"frequency_cm-1": 611, "symmetry": "B2", "relative_intensity": null, "raman_active": true, "kinetic_energy": "O 89%", "motion": "stretches Mn–O and W–O"}, {"frequency_cm-1": 614, "symmetry": "A1 (∥ c)", "relative_intensity": 1, "raman_active": true, "kinetic_energy": "O 99%", "motion": "stretches W–O"}, {"frequency_cm-1": 656, "symmetry": "A1 (∥ c)", "relative_intensity": 7, "raman_active": true, "kinetic_energy": "O 99%"}, {"frequency_cm-1": 679, "symmetry": "E (⊥ c)", "relative_intensity": 21, "raman_active": true, "kinetic_energy": "O 97%", "motion": "stretches W–O"}, {"frequency_cm-1": 730, "symmetry": "B2", "relative_intensity": null, "raman_active": true, "kinetic_energy": "O 92%", "motion": "stretches W–O"}, {"frequency_cm-1": 832, "symmetry": "A1 (∥ c)", "relative_intensity": 4, "raman_active": true, "kinetic_energy": "O 100%", "motion": "stretches W–O"}, {"frequency_cm-1": 846, "symmetry": "B2", "relative_intensity": null, "raman_active": true, "kinetic_energy": "O 98%", "motion": "stretches W–O"}]}}, "ground_state": {"method": "r²SCAN+U", "program": "dft", "energy_above_hull_meV_per_atom": 59, "magnetic_order": "ferromagnetic"}, "notes_on_the_results": {"notes": ["The second strongest line, at 225i cm⁻¹, is 95% as strong as the strongest, so a small error could make them change places. No line or strength counts as a value, since the structure is unstable.", "The Born charges, as means over directions and each element's atoms, are 3.54 for Mn, 3.72 for In, 8.44 for W and −2.62 for O. A line's dipole needn't follow from the mean Born charges, since their principal values run from 2.85 to 4.32 for In and from −5.51 to −1.21 for O.", "An imaginary frequency means that in r²SCAN+U the crystal would distort along that vibration. Moving the atoms along the vibration at 225i cm⁻¹ would lower the space group to Cm or Pc, or further, depending on how its components are combined."]}, "run_times": {"this_property": ["r²SCAN+U finite-difference Γ-point phonons with their ground state (18 atoms, 100 k-points, spin-polarised): 7.8 min on 16 vCPUs (Intel Xeon).", "r²SCAN+U single point with Berry-phase polarisation, 22 runs (18 atoms, 256 k-points, spin-polarised): 22 s to 1.9 min each on 16 vCPUs (Intel Xeon), summing to 25 min.", "HSE06 single point (18 atoms, 75 k-points, spin-polarised): 7.9 min on 16 vCPUs (Intel Xeon).", "HSE06 DFPT permittivity and Born charges with their ground state (18 atoms, 75 k-points, further k-points of its own for the field's response, spin-polarised): 14 min on 32 vCPUs (Intel Xeon).", "Together these used 18 vCPU-hours."]}}